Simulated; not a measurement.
{"material": "amorphous SiO₂/largely crystalline HfO₂ with an oxide layer of 50% Bi and 50% Zr", "family": "dipole layers between amorphous silica and largely crystalline hafnia", "design": {"dopant": "Bi", "codopant": "Zr", "share": 50}, "added_cations_1e14_per_cm2": {"Bi": 3.63, "Zr": 3.63}, "method": "Learned potentials made this structure. NEP89 quenched the two films, and PET-MAD relaxed them, and then, with every mass set to 25 u, melted the middle of the stack at 5000 K, held it at 3200 K for 4.5 ps, cooled it to 1400 K in 9 ps and then to 100 K, and relaxed it. r²SCAN at 500 eV (PAW, Γ point, dipole correction) then relaxed it for up to 12 steps, towards 0.12 eV/Å. Atoms tagged 0 stayed where the potentials put them, and those tagged 2 moved as one body. The undoped stacks' and crystalline oxides' values were calculated beforehand in the DFT code, with the same PAW files. A threshold shift is the vacuum step of a blank, which is the same stack with a layer of HfO₂, less this stack's.", "check_against_measurements": "This method missed its check: for six elements, differences between mean shifts were 0.32 V off, where 0.25 was allowed and predicting no change gives 0.44. That supports a large change's direction, and not its size. The other quantities are unchecked. No measured shift was compared for Bi. No measured shift was compared for Zr.", "limits": "There is no silicon channel, gate metal or fixed charge, and the layer was put at the interface by hand. The potentials have no explicit long-range electrostatics. PET-MAD's energies favour large dipoles more than r²SCAN's do, so it probably exaggerates differences between layers. The slab's free faces can set its gap. The melt's height is fixed by an assumed volume for each oxide, which the added thickness mostly repeats.", "note": "This is one small glass. Its step scatters from glass to glass by 0.6 to 1.2 V, depending on the layer, so only the mean of many is a prediction. A state's shares are as the DFT code divides it among the atoms, and another division would give other shares.", "zero_of_the_shifts": "The blank only adds HfO₂ to HfO₂, which should shift nothing, yet its vacuum step lies 0.26 ± 0.05 V from that of the stack with no layer, for an unknown cause. So the zero of these shifts is unsure by about that much, and those from the blank were mostly more negative than the measured ones.", "threshold_shift_of_all_cells_V": {"mean": -0.333, "standard_error": 0.068, "cells": 127, "mean_from_the_stack_with_no_layer": -0.069}, "r2SCAN": {"vacuum_step_hafnia_less_silica_eV": -1.273, "slab_gap_eV": 3.973, "highest_filled_state_shares": {"Si": 0.02, "O": 0.88, "Hf": 0.02, "Zr": 0.01, "Bi": 0.08}, "lowest_empty_state_shares": {"Si": 0.03, "O": 0.43, "Hf": 0.01, "Zr": 0.0, "Bi": 0.53}, "threshold_shift_V": -0.343, "largest_force_left_eV_per_angstrom": 0.058, "dopants": {"Bi": {"effective_coordination_number": 4.36, "oxygen_bond_angstrom": 2.228, "share_of_its_oxygens_on_Si": 0.29, "share_of_its_oxygens_on_Hf": 0.71}, "Zr": {"effective_coordination_number": 5.46, "oxygen_bond_angstrom": 2.091, "share_of_its_oxygens_on_Si": 0.16, "share_of_its_oxygens_on_Hf": 0.74}}, "Si_O_Si_bridges": 44, "oxygens_on_one_Si": 8, "O_O_bonds": 0}, "structure_from_the_learned_potentials": {"cell_angstrom": [10.5, 10.5, 29.0], "elements": "Si O Si O O O O O O Si O O O O Si Si O Si O Si O O O O Si O Si Si O O Si O O Si Si Si O O O Si O Si O O O Si Si Si Si O O O O O O O O O O O Si Si O O Si O O Si O O O O Hf O O O O O O O O O O O Hf Hf Hf O Hf O O O O O Hf Hf O O Hf O Hf O O O Hf O O O O Hf Hf O O Hf O O O O Hf Hf O O Hf Hf O O Hf O O Hf O O O Hf Hf O O O Hf O Hf O Hf O O Zr Bi O O Bi O Bi O O O Zr Zr O O Bi Zr O O O O O", "tags": "1110101011001010111000011000011000001001101011011110011011100010000111001111212221121112122211122121222212112221222121112112111221111221122122221111111111111111111111", "positions_angstrom": [[6.734, 0.936, 13.071], [10.492, 0.811, 9.943], [2.259, 8.555, 11.309], [9.895, 1.526, 5.987], [6.235, 4.246, 12.337], [2.95, 8.216, 5.265], [7.728, 6.124, 16.284], [3.954, 6.67, 8.689], [7.78, 1.293, 16.39], [0.176, 0.411, 11.502], [7.539, 0.433, 5.218], [5.524, 9.154, 5.19], [1.412, 7.146, 11.534], [8.316, 4.594, 7.63], [8.013, 9.545, 11.275], [4.426, 3.384, 8.512], [2.643, 2.831, 13.047], [7.218, 4.652, 8.8], [2.008, 2.418, 10.268], [0.412, 2.685, 6.53], [1.203, 8.597, 7.176], [1.874, 0.763, 8.154], [1.94, 2.366, 6.113], [7.559, 6.167, 9.396], [8.788, 6.936, 10.129], [10.326, 4.081, 5.965], [7.068, 9.426, 5.66], [8.041, 10.284, 8.259], [0.317, 2.795, 8.159], [5.32, 8.488, 10.073], [1.642, 2.896, 11.798], [9.375, 7.399, 7.21], [2.1, 6.208, 6.759], [9.219, 7.242, 5.593], [4.06, 9.236, 5.919], [2.875, 1.327, 6.964], [0.454, 1.834, 12.231], [3.12, 4.274, 8.184], [8.546, 5.795, 5.268], [6.942, 4.637, 13.789], [5.665, 0.906, 14.266], [1.636, 7.568, 5.986], [8.071, 7.918, 11.223], [5.764, 4.244, 8.159], [7.335, 3.628, 10.064], [6.115, 3.194, 11.078], [8.265, 1.59, 6.095], [4.17, 8.273, 9.002], [0.87, 5.813, 10.773], [4.743, 3.168, 10.144], [7.711, 10.161, 9.819], [0.289, 7.352, 5.06], [3.415, 0.221, 5.92], [9.735, 5.828, 10.857], [2.739, 8.701, 9.765], [9.588, 9.929, 7.924], [6.374, 6.111, 14.093], [6.256, 1.729, 11.725], [9.339, 10.15, 11.927], [7.849, 1.303, 7.674], [10.303, 8.498, 7.973], [2.657, 5.803, 8.234], [1.41, 5.842, 9.268], [7.112, 9.356, 7.292], [8.732, 4.411, 6.086], [4.313, 8.902, 7.47], [8.168, 8.371, 5.058], [1.04, 1.729, 9.143], [1.379, 9.854, 11.718], [9.954, 7.929, 9.48], [4.19, 2.051, 7.61], [7.878, 3.098, 5.594], [4.311, 9.888, 18.554], [5.997, 6.393, 18.06], [0.645, 5.857, 20.361], [0.62, 0.702, 20.308], [0.685, 4.28, 23.94], [0.664, 3.073, 19.073], [4.187, 4.281, 23.941], [0.686, 9.53, 23.941], [9.438, 1.871, 21.931], [2.37, 0.304, 18.334], [6.714, 3.474, 14.923], [7.686, 9.529, 23.94], [7.673, 10.233, 18.017], [2.356, 1.858, 19.726], [5.951, 7.13, 15.962], [4.188, 9.529, 23.941], [2.427, 6.766, 19.785], [5.937, 9.846, 22.121], [5.935, 1.873, 21.932], [9.438, 9.846, 22.12], [0.284, 8.89, 16.764], [0.235, 2.182, 15.049], [0.472, 4.586, 17.511], [2.436, 8.379, 23.512], [4.183, 7.089, 23.878], [8.085, 3.507, 19.453], [9.438, 3.13, 23.514], [7.572, 8.751, 16.625], [4.187, 5.714, 22.411], [7.689, 4.28, 23.942], [7.689, 7.088, 23.881], [4.188, 1.839, 23.888], [8.838, 2.558, 15.179], [2.436, 4.598, 22.122], [8.142, 1.496, 13.584], [4.382, 5.91, 16.065], [9.438, 4.594, 22.119], [5.937, 3.129, 23.514], [9.438, 8.378, 23.512], [8.615, 4.47, 13.841], [0.687, 7.088, 23.885], [4.188, 0.467, 22.415], [2.431, 7.125, 21.927], [5.97, 3.688, 17.541], [0.688, 1.839, 23.887], [6.207, 9.12, 19.11], [9.6, 7.186, 19.854], [9.294, 7.569, 16.35], [2.439, 1.877, 21.933], [7.673, 6.287, 20.148], [9.436, 2.052, 19.764], [2.437, 3.131, 23.516], [9.296, 7.607, 14.377], [2.766, 0.322, 15.098], [0.482, 9.853, 18.453], [5.938, 4.597, 22.123], [5.938, 7.122, 21.929], [5.759, 7.259, 19.802], [9.556, 6.138, 18.155], [9.143, 3.795, 16.895], [4.24, 5.878, 20.323], [7.688, 0.464, 22.414], [0.686, 5.716, 22.411], [7.686, 0.842, 20.081], [4.142, 0.745, 20.245], [7.687, 1.838, 23.883], [0.688, 0.466, 22.414], [9.528, 0.778, 18.196], [7.689, 5.713, 22.412], [9.44, 7.122, 21.929], [5.937, 8.379, 23.511], [2.438, 9.85, 22.124], [2.261, 5.626, 18.145], [2.235, 2.19, 14.941], [5.474, 7.828, 12.345], [1.239, 4.475, 11.608], [4.028, 2.787, 15.881], [10.275, 5.892, 13.862], [3.63, 3.151, 18.95], [5.901, 2.364, 19.635], [4.353, 8.832, 16.848], [0.977, 8.247, 19.565], [9.043, 8.884, 18.948], [3.796, 4.395, 17.195], [7.599, 4.939, 17.964], [0.201, 5.928, 15.907], [5.71, 0.837, 17.86], [3.118, 8.778, 15.115], [5.841, 1.942, 15.988], [3.432, 8.465, 12.418], [3.842, 8.258, 19.595], [1.903, 3.727, 16.43], [6.839, 9.863, 12.386], [5.149, 8.382, 14.445]]}, "structure_after_r2SCAN": {"cell_angstrom": [10.5, 10.5, 29.0], "elements": "Si O Si O O O O O O Si O O O O Si Si O Si O Si O O O O Si O Si Si O O Si O O Si Si Si O O O Si O Si O O O Si Si Si Si O O O O O O O O O O O Si Si O O Si O O Si O O O O Hf O O O O O O O O O O O Hf Hf Hf O Hf O O O O O Hf Hf O O Hf O Hf O O O Hf O O O O Hf Hf O O Hf O O O O Hf Hf O O Hf Hf O O Hf O O Hf O O O Hf Hf O O O Hf O Hf O Hf O O Zr Bi O O Bi O Bi O O O Zr Zr O O Bi Zr O O O O O", "tags": "1110101011001010111000011000011000001001101011011110011011100010000111001111212221121112122211122121222212112221222121112112111221111221122122221111111111111111111111", "positions_angstrom": [[6.542, 0.904, 12.995], [10.427, 0.836, 9.921], [2.157, 8.559, 11.226], [9.895, 1.526, 5.987], [6.066, 4.238, 12.248], [2.95, 8.216, 5.265], [7.329, 6.124, 16.172], [3.954, 6.67, 8.689], [7.339, 1.303, 16.297], [0.079, 0.422, 11.478], [7.539, 0.433, 5.218], [5.524, 9.154, 5.19], [1.329, 7.151, 11.493], [8.316, 4.594, 7.63], [7.939, 9.538, 11.273], [4.426, 3.384, 8.512], [2.498, 2.888, 13.07], [7.21, 4.653, 8.792], [1.97, 2.395, 10.283], [0.412, 2.685, 6.53], [1.203, 8.597, 7.176], [1.874, 0.763, 8.154], [1.94, 2.366, 6.113], [7.509, 6.183, 9.362], [8.739, 6.953, 10.091], [10.326, 4.081, 5.965], [7.068, 9.426, 5.66], [8.041, 10.284, 8.259], [0.317, 2.795, 8.159], [5.253, 8.538, 10.065], [1.556, 2.908, 11.782], [9.375, 7.399, 7.21], [2.1, 6.208, 6.759], [9.219, 7.242, 5.593], [4.06, 9.236, 5.919], [2.875, 1.327, 6.964], [0.37, 1.835, 12.23], [3.12, 4.274, 8.184], [8.546, 5.795, 5.268], [6.662, 4.634, 13.73], [5.376, 0.9, 14.097], [1.636, 7.568, 5.986], [8.026, 7.914, 11.2], [5.764, 4.244, 8.159], [7.316, 3.624, 10.053], [6.065, 3.173, 11.019], [8.265, 1.59, 6.095], [4.128, 8.28, 8.986], [0.806, 5.814, 10.73], [4.69, 3.156, 10.118], [7.68, 10.15, 9.808], [0.289, 7.352, 5.06], [3.415, 0.221, 5.92], [9.67, 5.816, 10.788], [2.659, 8.682, 9.691], [9.588, 9.929, 7.924], [6.038, 6.091, 13.998], [6.192, 1.691, 11.614], [9.244, 10.177, 11.934], [7.849, 1.303, 7.674], [10.303, 8.498, 7.973], [2.657, 5.803, 8.234], [1.392, 5.846, 9.243], [7.112, 9.356, 7.292], [8.732, 4.411, 6.086], [4.313, 8.902, 7.47], [8.168, 8.371, 5.058], [1.02, 1.718, 9.139], [1.271, 9.846, 11.649], [9.927, 7.941, 9.476], [4.19, 2.051, 7.61], [7.878, 3.098, 5.594], [3.841, 9.93, 18.361], [5.536, 6.415, 17.919], [0.183, 5.916, 20.183], [0.159, 0.749, 20.135], [0.209, 4.348, 23.766], [0.229, 3.132, 18.936], [3.71, 4.349, 23.766], [0.21, 9.598, 23.767], [8.962, 1.939, 21.757], [1.911, 0.369, 18.14], [6.366, 3.467, 14.826], [7.21, 9.597, 23.766], [7.221, 10.27, 17.871], [1.892, 1.9, 19.561], [5.563, 7.129, 15.851], [3.711, 9.597, 23.766], [1.968, 6.841, 19.629], [5.461, 9.914, 21.947], [5.459, 1.941, 21.757], [8.961, 9.914, 21.946], [-0.156, 8.924, 16.593], [-0.117, 2.097, 15.068], [0.08, 4.648, 17.403], [1.96, 8.447, 23.337], [3.707, 7.157, 23.704], [7.648, 3.561, 19.334], [8.961, 3.198, 23.339], [7.143, 8.755, 16.492], [3.711, 5.782, 22.236], [7.212, 4.348, 23.767], [7.213, 7.156, 23.707], [3.712, 1.907, 23.714], [8.51, 2.553, 15.172], [1.96, 4.666, 21.948], [7.916, 1.467, 13.57], [3.962, 5.934, 15.883], [8.961, 4.662, 21.944], [5.461, 3.197, 23.34], [8.961, 8.446, 23.338], [8.326, 4.46, 13.81], [0.21, 7.156, 23.711], [3.712, 0.535, 22.241], [1.955, 7.193, 21.753], [5.558, 3.731, 17.422], [0.211, 1.907, 23.712], [5.739, 9.165, 18.942], [9.153, 7.261, 19.693], [8.868, 7.595, 16.195], [1.962, 1.945, 21.758], [7.213, 6.336, 19.963], [8.99, 2.092, 19.591], [1.96, 3.199, 23.341], [8.868, 7.603, 14.213], [2.501, 0.335, 14.94], [0.034, 9.905, 18.261], [5.462, 4.665, 21.948], [5.461, 7.19, 21.755], [5.288, 7.318, 19.64], [9.132, 6.209, 18.006], [8.754, 3.825, 16.831], [3.773, 5.94, 20.151], [7.212, 0.532, 22.239], [0.21, 5.784, 22.237], [7.236, 0.893, 19.881], [3.669, 0.789, 20.065], [7.211, 1.906, 23.709], [0.212, 0.534, 22.24], [9.1, 0.836, 18.017], [7.213, 5.781, 22.237], [8.964, 7.19, 21.755], [5.46, 8.447, 23.337], [1.962, 9.918, 21.949], [1.848, 5.697, 17.992], [1.87, 2.184, 14.874], [5.357, 7.838, 12.289], [1.144, 4.474, 11.563], [3.618, 2.783, 15.841], [9.934, 5.921, 13.744], [3.171, 3.206, 18.816], [5.416, 2.421, 19.441], [3.911, 8.817, 16.699], [0.519, 8.307, 19.391], [8.602, 8.956, 18.792], [3.378, 4.463, 17.063], [7.177, 4.994, 17.886], [-0.202, 5.98, 15.786], [5.238, 0.864, 17.685], [2.814, 8.792, 14.882], [5.426, 1.948, 15.819], [3.334, 8.508, 12.322], [3.38, 8.325, 19.437], [1.494, 3.81, 16.28], [6.725, 9.835, 12.344], [4.894, 8.432, 14.355]]}, "run_times": ["melt and quench of 2 cells with the learned potential PET-MAD, 64 runs (166 atoms): 2,964 to 5,564 s each on 4 vCPUs (AMD EPYC).", "r²SCAN relaxation, 128 runs (166 atoms): 110 to 725 s each on 16 vCPUs (AMD EPYC, Intel Xeon).", "HSE06 single point, 4 runs (166 atoms): 494 to 808 s each on 16 vCPUs (AMD EPYC, Intel Xeon)."]}